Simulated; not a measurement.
{"formula": "CsAgBaBr4", "space_group": "P2_1/m", "property": "refractive index and optical absorption", "method": {"name": "r²SCAN+rVV10 by independent particles, moved to HSE06's gap, without excitons, local fields, phonons or spin–orbit coupling", "program": "dft", "known_error": "In our tests on 54 crystals with direct gaps over 1.2 eV, it missed the refractive index measured below the gap by 3% on average, while Abbe numbers were about a quarter too high, and absorption near the edge was often only half the measured."}, "notes": ["The onsets rest on HSE06's gap, which is too narrow in such halides, and leave out excitons, which lower a real edge and so take back part of that error. In our tests on five, that gap lay from 1.5 eV under the measured edge of absorption to 0.3 above it.", "The remaining notes are on the crystal's structure and ground state.", "r²SCAN+rVV10 puts Cu's and Ag's filled d levels too high, so such a compound's gap is typically 1 to 2 eV too narrow, and can close."], "structure": {"cell": {"a": 7.306, "b": 7.383, "c": 9.888, "beta": 110.47}, "sites": [["Cs", "2e", 0.2304, 0.25, 0.0562], ["Ag", "2e", 0.7707, 0.25, 0.691], ["Ba", "2e", 0.2391, 0.25, 0.5577], ["Br", "2e", 0.5677, 0.25, 0.409], ["Br", "2e", 0.5903, 0.25, 0.8753], ["Br", "4f", 0.035, 0.5146, 0.7236]], "relaxed_in": "r²SCAN+rVV10", "starting_structure": "a calculated one from the Alexandria database"}, "values": {"refractive_index_at_long_wavelengths": 1.82, "electronic_permittivity": 3.31, "refractive_index_at_589_nm": 1.86, "refractive_index_at_589_nm_by_polarisation": {"along b": 1.83, "at 39° from a": 1.85, "at 19° from c": 1.88}, "birefringence_at_long_wavelengths": 0.049, "birefringence_at_589_nm": 0.053, "abbe_number": 30, "onset_of_direct_absorption_at_1_per_μm_eV": 4.42, "onset_above_band_gap_eV": 0.27, "onset_of_direct_absorption_at_10_per_μm_eV": 5.45, "direct_absorption_at_589_nm_per_μm": 0, "efficiency_of_an_ideal_solar_cell_0.5_μm_thick_by_direct_absorption_percent": 0.0}, "ground_state": {"method": "r²SCAN+rVV10", "program": "dft", "energy_above_hull_meV_per_atom": 38, "magnetic_order": "none"}, "notes_on_the_results": {"notes": ["Every transition is moved up by 0.74 eV, which makes the least direct gap 4.20 eV, as in HSE06. The band gap in HSE06 is 4.14 eV, and without phonons nothing is absorbed between the two.", "The transition across r²SCAN+rVV10's least direct gap, at Γ, is weak: its Kane energy 2|p|²/m is 0.96 eV, as a mean over polarisations. The first transition at that point whose mean Kane energy is 1 eV or more lies 0.41 eV higher.", "Some polarisation reaches 1 per μm at 4.23 eV, and at 4.64 eV all of them do, a spread of 0.41 eV. The first polarisation lies along b and the last at 8° from a, 90° apart.", "Up to 11 eV, the mean ε₂, smoothed by 0.1 eV, has peaks of 2.6 at 6.2 eV and 5.5 at 8.5 eV."]}, "run_times": {"this_property": ["HSE06 single point with band energies (14 atoms, 12 k-points, bands at 4 k-points): 30 s on 16 vCPUs (Intel Xeon).", "r²SCAN+rVV10 single point with independent-particle optics (14 atoms, 36 k-points, 161 bands, k·p interpolation between the k-points): 2.7 min on 4 vCPUs (Intel Xeon).", "r²SCAN+rVV10 single point with independent-particle optics (14 atoms, 36 k-points, 1 k-point for the optics, 45 empty bands): 71 s on 4 vCPUs (Intel Xeon).", "Together these used 23 vCPU-minutes."]}}